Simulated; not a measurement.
{"formula": "Ca8NiCu2", "space_group": "C2/m", "property": "relaxed structure and formation energy", "method": {"name": "r²SCAN+rVV10", "program": "dft", "known_error": "On crystals of molecules or chains in our tests, it missed measured formation enthalpies by 0.07 eV per atom and volumes by 3% on average. Its competing phases and elements may have used any of our builds. Put on one zero, their energies agreed within 0.13 meV per atom in nine of ten, but about one magnetic run in fifty ended in another state."}, "notes": ["A learned potential took the relaxation's first steps, and DFT finished it. No distortion of lower symmetry was looked for, except any that an order of spins or orbitals brings, so the crystal may be unstable against one.", "The hull is built from a list of measured and predicted phases of these elements, in the same method. Most of those were relaxed by a learned potential and then loosely by DFT, which in a few left the potential's cell as it was.", "In our tests the cohesive energies of 22 transition metals missed by 0.4 eV per atom on average, and a compound carries its elements' errors in proportion.", "The states at the Fermi level are averaged over about 0.1 eV.", "A label such as Ca1 counts that element's sites, in the structure's order.", "The formation energy is relative to fcc Ca, ferromagnetic fcc Ni and fcc Cu.", "Our list of phases has no other structure of this formula, so none was compared."], "caution": "Some of these results are doubtful; see the notes after them.", "structure": {"cell": {"a": 13.298, "b": 7.4, "c": 7.441, "beta": 91.09}, "sites": [["Ca", "4i", 0.2007, 0, 0.1146], ["Ca", "4i", 0.2913, 0, 0.6104], ["Ca", "8j", 0.0416, 0.2504, 0.7506], ["Ni", "2a", 0, 0, 0], ["Cu", "4i", 0.0876, 0, 0.4514]], "relaxed_in": "r²SCAN+rVV10", "before_relaxation": {"source": "a calculated one from the Alexandria database", "space_group": "C2/m", "cell": {"a": 13.219, "b": 7.424, "c": 7.567, "beta": 90.25}, "sites": [["Ca", "4i", 0.2025, 0, 0.1101], ["Ca", "4i", 0.2937, 0, 0.6068], ["Ca", "8j", 0.042, 0.2497, 0.7496], ["Ni", "2a", 0, 0, 0], ["Cu", "4i", 0.0902, 0, 0.4498]]}}, "values": {"formation_energy_eV_per_atom": 0.044, "energy_above_hull_meV_per_atom": 94, "cohesive_energy_eV_per_atom": 2.76, "band_gap_eV": 0.0, "states_at_fermi_level_per_eV_per_atom": 0.74, "unenhanced_sommerfeld_coefficient_mJ_per_K2_per_mol_of_atoms": 1.74, "density_g_per_cm3": 2.3, "volume_Å3_per_atom": 33.28, "magnetic_order": "none", "dimensions_of_bonding": 1, "is_polar": false, "nearest_neighbours_Å": {"Cu–Cu": 2.45, "Ca–Ni": 2.69, "Ca–Cu": 2.92}, "neighbours": {"Ca1": "1 Ni at 2.79 Å and 1 Cu at 2.95 Å (Ni–Ca–Cu 76°)", "Ca2": "1 Cu at 2.94 Å", "Ca3": "1 Ni at 2.69 Å and 2 Cu at 2.92 and 2.97 Å", "Ni": "6 Ca (4 at 2.69 and 2 at 2.79 Å) [octahedron]", "Cu": "1 Cu at 2.45 Å and 6 Ca at 2.92 to 2.97 Å"}, "shortest_distances_of_other_pairs_Å": {"Ni–Cu": 3.53, "Ca–Ca": 3.69}, "lowest_mixture_of_other_formulas": [{"formula": "Ca3Cu2", "space_group": "Cmc2_1", "share_of_atoms": 0.455, "formation_energy_eV_per_atom": -0.071, "structure_is_by_analogy": true}, {"formula": "Ca", "share_of_atoms": 0.318}, {"formula": "Ca3Ni2", "space_group": "C2/m", "share_of_atoms": 0.227, "formation_energy_eV_per_atom": -0.078, "structure_is_from": "our own calculations"}], "energy_above_that_mixture_meV_per_atom": 94}, "notes_on_the_results": {"notes": ["The strongest bonds, judged by their lengths, form chains, and the shortest contact between those is Ca–Ca at 3.69 Å.", "The relaxation ended with a net 0.11 μB in its cell of 11 atoms, which counts as only a trace, so the final run had no spin.", "The Ca–Ca contact of 3.69 Å isn't counted as a bond, but is at most 5% longer than the bonds in Ca metal, so the crystal's bonding may well be three-dimensional after all."]}, "run_times": {"relaxation_and_ground_state": ["The learned potential PET-OMat, first guess at the structure, which DFT may not use (11 atoms): 8 s on 4 vCPUs (Intel Xeon).", "r²SCAN+rVV10 single point, 2 runs (11 atoms): 17 s (90 k-points, light settings) and 65 s (3×3×3 k-mesh, spin-polarised) on 4 vCPUs (AMD EPYC).", "r²SCAN+rVV10 single point, 2 runs (11 atoms): 14 s (288 k-points) and 21 s (90 k-points, spin-polarised, light settings) on 16 vCPUs (AMD EPYC).", "r²SCAN+rVV10 relaxation, 2 runs (11 atoms, 120 k-points, spin-polarised, 5 steps): 63 to 71 s each on 16 vCPUs (AMD EPYC).", "r²SCAN+rVV10 single point with band energies (11 atoms, 144 k-points, bands at 191 k-points): 23 s on 16 vCPUs (Intel Xeon).", "Together these used 57 vCPU-minutes."]}}